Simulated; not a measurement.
{"property": "migration barrier of a dopant or an impurity", "host": "Si2N2O", "host_structure": "orthorhombic", "guest": "H", "defect": "interstitial H", "charge": -1, "unpaired_electrons": 0, "choice_of_charge": "A rough first look in r²SCAN tried the charges +1 and −1. This one was taken as the lowest of those over part of the gap. It needn't be the stable one at a given Fermi level.", "definition": "The highest point of the lowest path that was found on which the guest can travel without end in at least one direction, counted from the defect's lowest form (a form is a relaxed local minimum), at a fixed charge and spin. As for diffusion in equilibrium, the path needn't pass through that form, though a guest that starts there has to get out of it first. The guest may take a host atom's site while that atom stays beside it (within 3.3 Å for the lowest form, unless the path has a lower one, and about 4.7 Å on the way, or 0.3 Å more in the larger cell). It leaves out the energy to form the defect, and any trapping at others.", "method": "Plane-wave PAW DFT in our DFT code, on the host's r²SCAN lattice, with the supercell fixed and all atoms free. Forms were relaxed from many starts and joined by climbing-image elastic bands, in r²SCAN at 420 eV, in 80 sites with one mean-value k-point. The search then went on from its low forms and hops in 240 sites with the Γ point. In all it took 92 relaxations and 64 bands in r²SCAN. r²SCAN's barrier is from single points on the deciding structures, at 520 eV with one mean-value k-point. HSE06's adds to each of those the change from r²SCAN to HSE06 in the 80-site cell, where both relaxed the forms and the bands. HSE06 had no search of its own. The barrier has no spin polarisation. Single points at 420 eV, with the searches' k-points, then tested the lowest form and the highest saddle against r²SCAN's triplet and, if that lay under 2.5 eV above, against a start with opposite spins. Warnings about magnetism can come from those. A charged cell has a uniform background, and no correction, which would nearly cancel in a barrier. There is no zero-point, thermal, spin–orbit or added dispersion term.", "known_errors": "Against measured barriers of interstitials, r²SCAN missed 13 in covalent semiconductors, mostly silicon, by 0.11 eV on average (at worst 0.75 too low); 5 of H, Li and He in TiO₂, SnO₂ and In₂O₃ by 0.42 eV on average (at worst 1.15 too low); and 10 loosely measured ones, most in nitrides, by 0.43 eV on average (at worst 1.15 too low). HSE06 did about as well. None was of a halogen or in HfO₂, ZrO₂ or Al₂O₃, and a measured barrier can include trapping or be along a harder direction. The search can miss a lower form or path. A second one, with other random starts and twice the effort, moved 3 of 97 barriers by over 0.1 eV. VASP, on the same structures, came within 0.02 eV of 18 r²SCAN barriers of closed-shell defects in hosts with a gap, on average, and 0.11 at worst.", "migration_barrier_eV": {"r2SCAN": 0.92, "HSE06": 0.92}, "r2SCAN_barrier_is_for_travel": "along [0 1 0]", "directions": {"about": "These are r²SCAN's as relaxed, and those by extent count from form A. Directions and planes are in the conventional cell, and stand for their equivalents, which together may span more dimensions than one path does. All but the lowest had a lighter search, and so are upper bounds.", "r2SCAN_barriers_by_extent_of_travel_eV": {"along [0 1 0]": 0.92, "within the (1 0 0) plane": 1.0, "in all three dimensions": 2.49}}, "path": {"about": "Structures and energies here are r²SCAN's as relaxed, before the final single points, and energies count from form A. A letter stands for all of a form's copies by symmetry, and a hop may be taken either way. Up to five of the lowest forms are listed, with those on the path. Other atoms than those named may lie well off their sites.", "forms": {"A": {"r2SCAN_energy_eV": 0.0, "is": "H between the sites. Nearest to the guest are 1 Si at 1.52 Å."}, "B": {"r2SCAN_energy_eV": 0.1, "is": "H between the sites. Nearest to the guest are 2 Si at 1.66 to 1.77 Å."}, "C": {"r2SCAN_energy_eV": 0.11, "is": "H between the sites. Nearest to the guest are 2 Si at 1.72 Å and 1 O at 2.10 Å."}}, "hops": [{"hop": 1, "between": ["A", "C"], "largest_moves": "H by 2.7 Å", "r2SCAN_energies_along_it_eV": [0.0, 0.1, 0.52, 0.78, 0.92, 0.71, 0.35, 0.11], "is_the_highest": true}, {"hop": 2, "between": ["B", "C"], "largest_moves": "H by 0.9 Å", "r2SCAN_energies_along_it_eV": [0.1, 0.14, 0.14, 0.12, 0.11]}, {"hop": 3, "between": ["B", "A"], "largest_moves": "H by 2.4 Å", "r2SCAN_energies_along_it_eV": [0.1, 0.31, 0.67, 0.52, 0.41, 0.39, 0.19, 0.0]}], "a_sequence_of_hops_that_repeats": [1, 2, 3], "at_the_highest_saddle": "Nearest to the guest are 2 Si at 1.65 Å and 1 O at 2.07 Å."}, "r2SCAN_as_relaxed_by_sites_in_the_supercell_eV": {"80": 0.94, "240": 0.92, "80, for the larger cell's form and saddle": 0.94}, "structures": {"about": "The cells are the host's r²SCAN ones. The atoms are those within 4.5 Å of the guest, in Å from it, as r²SCAN relaxed them. The saddle needn't lie beside the lowest form.", "space_group": "Cmc2_1 (36)", "conventional_cell_ang": [[8.884, 0.0, 0.0], [0.0, 5.501, 0.0], [0.0, 0.0, 4.856]], "supercell_ang": [[8.884, 11.003, 0.0], [8.884, -11.003, 0.0], [8.884, 0.0, -14.568]], "lowest_form": ["H 0.00 0.00 0.00", "Si -0.65 1.26 -0.56", "O 0.83 1.58 -1.26", "N -1.23 1.71 1.07", "N -1.87 0.31 -1.42", "N -1.90 -1.07 1.06", "Si -2.18 -1.18 -0.65", "O 0.68 -1.96 1.56", "Si -2.17 0.48 1.79", "Si 2.34 1.63 -0.72", "Si -0.90 -2.27 1.79", "N -1.24 -2.42 -1.40", "N 2.62 1.72 0.98", "N -1.24 2.98 -1.35", "N 3.19 -1.03 1.01", "N 3.25 0.33 -1.41", "Si 2.26 -2.27 1.77", "Si -0.88 3.21 1.77", "Si -2.18 0.48 -3.07", "Si 3.58 -1.18 -0.66", "N 2.66 -2.42 -1.41", "Si -0.87 -2.27 -3.07", "O 0.71 -1.95 -3.33", "N -1.81 0.32 3.48", "O 0.70 3.58 1.54", "Si 3.55 0.48 1.75", "Si -0.85 -3.92 -0.64", "N -1.23 -3.79 1.03", "O -3.75 0.83 1.56", "O -3.75 -1.56 -0.91", "O 0.70 1.23 3.97", "Si 2.26 3.23 1.75", "N -1.22 1.69 -3.83", "N -1.81 -1.04 -3.84", "O 0.72 -4.25 -0.89", "N -1.25 -2.43 3.47", "N 2.81 3.11 -1.45", "Si -0.84 3.17 -2.99", "Si 2.28 -2.27 -3.08"], "highest_saddle": ["H 0.00 0.00 0.00", "Si -1.31 -0.09 -1.00", "Si 1.31 -0.09 -1.00", "O 0.00 0.20 -2.06", "N 2.01 -0.28 0.69", "N -2.01 -0.28 0.69", "O 0.00 -2.08 1.26", "Si 1.58 -1.75 1.47", "Si -1.58 -1.75 1.47", "N -1.85 -1.64 -1.68", "N 1.85 -1.64 -1.68", "N -2.44 1.12 -1.67", "N 2.44 1.12 -1.67", "Si -2.87 0.96 1.46", "Si 2.87 0.96 1.46", "N -2.50 2.49 0.74", "N 2.50 2.49 0.74", "O 0.00 3.41 1.24", "O 0.00 0.22 3.67", "N 2.49 -3.02 0.74", "N -2.49 -3.02 0.74", "Si -2.85 2.61 -0.94", "Si 2.85 2.61 -0.94", "N 1.94 -1.62 3.16", "N -1.94 -1.62 3.16", "Si -1.54 -1.76 -3.36", "Si 1.54 -1.76 -3.36", "Si -2.84 -2.84 -0.94", "Si 2.84 -2.84 -0.94", "N 2.51 1.12 3.15", "N -2.51 1.12 3.15", "Si 1.57 -0.11 3.91", "Si -1.57 -0.11 3.91", "O 0.00 -2.14 -3.73", "Si -1.57 3.73 1.49", "Si 1.57 3.73 1.49", "Si -2.84 0.97 -3.33", "Si 2.84 0.97 -3.33"]}, "warnings_in_any_run_including_those_set_aside": {"cutoff_below_recommended": "The cutoff of 420 eV is below the recommended 500 eV.", "neb_end_point": "The last end point is at least 0.013 eV higher than another geometry on the same side of the energy maximum, so the barrier from this end point is underestimated."}, "run_times": ["a first look at one charge, with several r²SCAN relaxations side by side, in our DFT code (81 atoms): 130 s on 16 vCPUs (AMD EPYC).", "a stretch of the search, which is many r²SCAN relaxations and elastic bands, in our DFT code, 2 runs (81 to 241 atoms): 1,897 to 3,742 s each on 16 vCPUs (AMD EPYC).", "r²SCAN single point, in our DFT code, 2 runs (81 atoms): 17 to 20 s each on 16 vCPUs (AMD EPYC).", "r²SCAN single point, at the higher cutoff and on the finer mesh, in our DFT code, 6 runs (241 atoms): 33 to 42 s each on 16 vCPUs (AMD EPYC).", "relaxations in r²SCAN and then in HSE06, in our DFT code, 3 runs (81 atoms): 55 to 76 s each on 16 vCPUs (AMD EPYC).", "elastic bands in r²SCAN and then in HSE06, with their ends' relaxations, in our DFT code, 3 runs (81 atoms): 218 to 277 s each on 16 vCPUs (AMD EPYC).", "HSE06 single point, in our DFT code (81 atoms): 33 s on 16 vCPUs (AMD EPYC).", "r²SCAN single points that test a closed shell against spin-polarised states, in our DFT code, 3 runs (81 to 241 atoms): 37 to 135 s each on 16 vCPUs (AMD EPYC)."]}